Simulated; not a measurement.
{"formula": "Fe3Nb(PO4)6", "space_group": "R3", "property": "electric field gradients and quadrupole couplings", "method": {"name": "r²SCAN+U (U = 2.5 eV on Fe)", "program": "dft", "known_error": "In our tests on 74 crystals, none a known magnet or with a U, 83 quadrupole couplings lay typically 10% from the measured ones, but small ones can be far off, and in four salts with nearly degenerate d orbitals Fe's Mössbauer splittings were mostly 1.6 to 3 times too large."}, "notes": ["The gradients are for atoms at rest. Vzz is the tensor's principal value of largest size. A coupling is the size of eQVzz/h, for the isotope's tabulated quadrupole moment Q (Stone, IAEA, INDC(NDS)-0833, 2021). A site's number counts its element's sites in the structure's order.", "The gradients are those of the magnetic state, whose order, uneven filling of the orbitals or slight distortion can give a site a gradient or an asymmetry that the structure's symmetry forbids. Where it makes a site's atoms differ, the largest is given. An NQR line leaves out the hyperfine field of that order, which would split it.", "The remaining notes are on the crystal's structure and ground state.", "r²SCAN+U can choose the wrong magnetic order, or give one to a crystal that really has none."], "caution": "Some of these results are doubtful; see the notes after them.", "values": {"sites": {"Fe1": {"Vzz_1e21_V_per_m2": -0.32, "asymmetry": 0.0}, "Fe2": {"Vzz_1e21_V_per_m2": 0.85, "asymmetry": 0.0}, "Fe3": {"Vzz_1e21_V_per_m2": 0.28, "asymmetry": 0.0}, "Nb": {"Vzz_1e21_V_per_m2": 1.2, "asymmetry": 0.0, "Vzz_axis": "along c", "isotope": "93Nb", "quadrupole_coupling_size_MHz": 9.31, "highest_NQR_line_MHz": 1.55}, "P1": {"Vzz_1e21_V_per_m2": 1.56, "asymmetry": 0.91}, "P2": {"Vzz_1e21_V_per_m2": 1.63, "asymmetry": 0.75}, "O1": {"Vzz_1e21_V_per_m2": 8.85, "asymmetry": 0.13, "isotope": "17O", "quadrupole_coupling_size_MHz": 5.48, "highest_NQR_line_MHz": 1.64}, "O2": {"Vzz_1e21_V_per_m2": -8.14, "asymmetry": 0.76, "isotope": "17O", "quadrupole_coupling_size_MHz": 5.04, "highest_NQR_line_MHz": 1.39}, "O3": {"Vzz_1e21_V_per_m2": -8.95, "asymmetry": 0.96, "isotope": "17O", "quadrupole_coupling_size_MHz": 5.54, "highest_NQR_line_MHz": 1.47}, "O4": {"Vzz_1e21_V_per_m2": 8.15, "asymmetry": 0.54, "isotope": "17O", "quadrupole_coupling_size_MHz": 5.04, "highest_NQR_line_MHz": 1.44}, "O5": {"Vzz_1e21_V_per_m2": -7.85, "asymmetry": 0.71, "isotope": "17O", "quadrupole_coupling_size_MHz": 4.86, "highest_NQR_line_MHz": 1.35}, "O6": {"Vzz_1e21_V_per_m2": 9.31, "asymmetry": 0.15, "isotope": "17O", "quadrupole_coupling_size_MHz": 5.76, "highest_NQR_line_MHz": 1.72}, "O7": {"Vzz_1e21_V_per_m2": -7.58, "asymmetry": 0.71, "isotope": "17O", "quadrupole_coupling_size_MHz": 4.69, "highest_NQR_line_MHz": 1.3}, "O8": {"Vzz_1e21_V_per_m2": 8.19, "asymmetry": 0.93, "isotope": "17O", "quadrupole_coupling_size_MHz": 5.07, "highest_NQR_line_MHz": 1.36}}}, "structure": {"cell": {"a": 8.518, "c": 22.05}, "sites": [["Fe", "3a", 0, 0, 0], ["Fe", "3a", 0, 0, 0.219], ["Fe", "3a", 0, 0, 0.5065], ["Nb", "3a", 0, 0, 0.7214], ["P", "9b", 0.0087, 0.7197, 0.1114], ["P", "9b", 0.0502, 0.3835, 0.2758], ["O", "9b", -0.0126, 0.8033, 0.7702], ["O", "9b", 0.0139, 0.8201, 0.0536], ["O", "9b", 0.07, 0.2159, 0.5567], ["O", "9b", 0.0822, 0.2254, 0.2659], ["O", "9b", 0.1362, 0.4854, 0.6144], ["O", "9b", 0.1474, 0.4814, 0.3347], ["O", "9b", 0.1774, 0.7197, 0.8309], ["O", "9b", 0.1949, 0.742, 0.1215]], "relaxed_in": "r²SCAN+U (U = 2.5 eV on Fe)", "starting_structure": "a calculated one from the Alexandria database"}, "ground_state": {"method": "r²SCAN+U", "program": "dft", "energy_above_hull_meV_per_atom": 119, "magnetic_order": "ferrimagnetic"}, "notes_on_the_results": {"notes": ["By Löwdin's projections, Nb's d orbitals hold 2.89 electrons, and dxy + dx²−y² − (dxz + dyz)/2 − dz² is +0.02, with z along the axis of Vzz. These counts move charge from anions to cations, so they compare only between sites with like neighbours, and to about 0.03 electron. A positive imbalance makes Vzz more positive, but uneven p orbitals, which aren't counted, often outweigh it.", "At Fe1, Fe2, Fe3, P1, P2, O1, O2, O3, O4, O5, O6, O7 and O8, a coarser mesh of k-points may change the gradient by up to a quarter, or by 0.04 × 10²¹ V/m² where it is small.", "Where the asymmetry is near 1, Vzz's sign and axis say little.", "The remaining notes are on the crystal's structure and ground state.", "The Fe ions lie on a symmetry axis and, by a rough count from the net moment, may have their d level partly filled. Uniform strains that split it led to no clearly lower state, but no run started from a Jahn–Teller distortion that alternates from ion to ion. So r²SCAN+U could have missed a gap that needs such a distortion, or an order of the orbitals or charges.", "The electrons with a U may settle in several states, and this is the lowest that a search found in this cell.", "The ground state's Fermi level lies about 0.5 eV below a gap of about 2.1 eV, with 4 holes between them for every 34 atoms.", "The crystal comes out as a metal with its U, which suits insulators: a U favours moments, and an order of charges or orbitals that would open a gap can be missed."]}, "run_times": {"this_property": ["r²SCAN+U single point with electric field gradients, 2 runs (34 atoms, spin-polarised): 55 s (5×5×5 k-mesh) and 1.8 min (6×6×6 k-mesh) on 16 vCPUs (AMD EPYC).", "r²SCAN+U single point (34 atoms, 6×6×6 k-mesh, spin-polarised): 2.2 min on 16 vCPUs (AMD EPYC).", "Together these used 78 vCPU-minutes."]}}